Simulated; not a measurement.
{"formula": "Sc4ZnIn3", "space_group": "P4/mmm", "property": "orbital make-up of the electronic states", "method": {"name": "r²SCAN, with Löwdin's projections of the states", "program": "our DFT code", "known_error": "In our tests on 61 crystals, our DFT code and VASP agreed within 0.05 eV on a centre and 1 point on a share nine times in ten, but another choice of orbitals often changes a share by 10 to 60% of itself, and typically moves a centre by 0.1 eV, or by 0.3 for an early metal's d and 0.7 for a metal's p."}, "notes": ["Our DFT code projects the states on free atoms' orbitals, made orthogonal by Löwdin's method, and our own script averages over energy, so counts and shares are approximate.", "A shell's centre is the mean energy of the middle 80% of its filled states, over all its element's atoms, and its marks are the means around their 10% and 90% points. Its count includes its share of the bonds, so a formally empty shell has one too.", "In our tests against measurement (in arXiv:1505.05245 and arXiv:2007.11150), r²SCAN put the d states of Zn and Cd 1.6 to 3.2 eV too high.", "Energies are from the Fermi level, and states are counted down to −17 eV. A shell may have gaps between its marks, so its centre is a mean and needn't be a level. Weight in a distant band can pull a mark far out, and the centre too.", "Densities of states are of both spins, and are converged to about 5%, except beside narrow peaks and in dips. Those at the Fermi level are averaged over about 0.1 eV, so beside a steep edge they take in its tail.", "The rest of the states lies in shells that aren't named, such as most elements' outer s, or in no orbital, as between the atoms. Most metals' empty p shells aren't projected on, so their neighbours' counts and shares take in part of that weight.", "The d shell of Sc is wide enough to take in part of the neighbours' states, so its weight in the filled states and at the Fermi level can be too high.", "These states are calculated without spin–orbit coupling, which would split In 5p."], "caution": "The crystal's structure or ground state is in some doubt; see the notes after the results.", "structure": {"cell": {"a": 3.328, "c": 15.423}, "sites": [["Sc", "2g", 0, 0, 0.1066], ["Sc", "2g", 0, 0, 0.3674], ["Zn", "1c", 0.5, 0.5, 0], ["In", "1d", 0.5, 0.5, 0.5], ["In", "2h", 0.5, 0.5, 0.2356]], "relaxed_in": "r²SCAN", "starting_structure": "a calculated one from the Alexandria database"}, "values": {"filled_shells": {"Sc 3d": {"electrons_per_atom": 2.0, "centre_eV": -1.58, "lower_mark_eV": -4.9, "upper_mark_eV": -0.2}, "Zn 3d": {"electrons_per_atom": 9.9, "centre_eV": -7.45, "lower_mark_eV": -7.6, "upper_mark_eV": -7.3}, "In 5s": {"electrons_per_atom": 1.2, "centre_eV": -6.0, "lower_mark_eV": -8.0, "upper_mark_eV": -3.0}, "In 5p": {"electrons_per_atom": 2.5, "centre_eV": -2.59, "lower_mark_eV": -6.2, "upper_mark_eV": -0.8}}, "states_at_the_fermi_level_per_eV_per_atom": 0.45, "mean_states_per_eV_per_atom_in_ranges_from_the_fermi_level": {"−1.5 to 0 eV": 0.58, "−0.3 to 0 eV": 0.51, "0 to 0.3 eV": 0.46, "0 to 1.5 eV": 0.9}, "shares_at_the_fermi_level_percent": {"Sc 3d": 77, "In 5p": 12, "In 5s": 2, "the rest": 9}, "states_at_the_fermi_level_per_eV_per_atom_of_its_element": {"Sc 3d": 0.69, "Zn 3d": 0.008, "In 5s": 0.023, "In 5p": 0.15}}, "ground_state": {"method": "r²SCAN", "program": "our DFT code", "energy_above_hull_meV_per_atom": 10, "magnetic_order": "antiferromagnetic"}, "notes_on_the_results": {"notes": ["Within 1.5 eV of the Fermi level the density of states, per eV and atom and averaged over about 0.1 eV, is highest (1.29) at the upper end of that range. Within 1.5 eV of the Fermi level it is lowest (0.45) at the Fermi level.", "The remaining notes are on the crystal's structure and ground state.", "DFT often gives a metal weak moments that the real one lacks, so this one's may not be real."]}, "run_times": {"this_property": ["Our DFT code, r²SCAN single point with density of states (8 atoms, 363 k-points, 2,000-point k-mesh for the density of states, spin-polarised): 52 s on 16 vCPUs (AMD EPYC)."]}}